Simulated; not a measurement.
{"formula": "VO2", "space_group": "Pbca", "property": "electric field gradients and quadrupole couplings", "method": {"name": "r²SCAN+U (U = 1 eV on V)", "program": "dft", "known_error": "In our tests on 74 crystals, none a known magnet or with a U, 83 quadrupole couplings lay typically 10% from the measured ones, but small ones can be far off, and in four salts with nearly degenerate d orbitals Fe's Mössbauer splittings were mostly 1.6 to 3 times too large."}, "notes": ["The gradients are for atoms at rest. Vzz is the tensor's principal value of largest size. A coupling is the size of eQVzz/h, for the isotope's tabulated quadrupole moment Q (Stone, IAEA, INDC(NDS)-0833, 2021). A site's number counts its element's sites in the structure's order.", "The gradients are those of the magnetic state, whose order, uneven filling of the orbitals or slight distortion can give a site a gradient or an asymmetry that the structure's symmetry forbids. Where it makes a site's atoms differ, the largest is given. An NQR line leaves out the hyperfine field of that order, which would split it.", "The remaining notes are on the crystal's structure and ground state.", "A real form can lie above another if it is made at high pressure or temperature. DFT can also misrank two forms, as r²SCAN puts rutile above anatase, and hcp Co above bcc.", "r²SCAN+U can choose the wrong magnetic order, or give one to a crystal that really has none.", "A U can give moments to a compound with one d electron that really has none, as it does the metal SrVO₃, and VO₂, whose ions really pair."], "caution": "Some of these results are doubtful; see the notes after them.", "structure": {"cell": {"a": 5.109, "b": 9.061, "c": 5.32}, "sites": [["V", "8c", 0.1469, 0.129, 0.0916], ["O", "8c", 0.0299, 0.7267, 0.1196], ["O", "8c", 0.1925, 0.5071, 0.3641]], "relaxed_in": "r²SCAN+U (U = 1 eV on V)", "starting_structure": "a calculated one from the Materials Project"}, "values": {"sites": {"V": {"Vzz_1e21_V_per_m2": 3.09, "asymmetry": 0.32, "Vzz_axis": "towards a neighbouring O", "isotope": "51V", "quadrupole_coupling_size_MHz": 3.89, "highest_NQR_line_MHz": 0.825}, "O1": {"Vzz_1e21_V_per_m2": -3.13, "asymmetry": 0.92, "isotope": "17O", "quadrupole_coupling_size_MHz": 1.94, "highest_NQR_line_MHz": 0.519}, "O2": {"Vzz_1e21_V_per_m2": 2.61, "asymmetry": 0.44, "isotope": "17O", "quadrupole_coupling_size_MHz": 1.62, "highest_NQR_line_MHz": 0.468}}}, "ground_state": {"method": "r²SCAN+U", "program": "dft", "energy_above_hull_meV_per_atom": 6, "magnetic_order": "ferromagnetic"}, "notes_on_the_results": {"notes": ["By Löwdin's projections, V's d orbitals hold 3.16 electrons, and dxy + dx²−y² − (dxz + dyz)/2 − dz² is +0.46, with z along the axis of Vzz. These counts move charge from anions to cations, so they compare only between sites with like neighbours, and to about 0.03 electron. A positive imbalance makes Vzz more positive, but uneven p orbitals, which aren't counted, often outweigh it.", "Where the asymmetry is near 1, Vzz's sign and axis say little.", "The remaining notes are on the crystal's structure and ground state.", "The crystal lies 6 meV per atom above another structure of this formula, one from our own calculations in space group P2_1/c.", "The gap depends on the magnetic order: on the k-points of the final runs in r²SCAN+U, an order with opposed spins at +15.6 meV per V has a gap about 0.6 eV wider than the given order's.", "The electrons with a U may settle in several states, and this is the lowest that a search found in this cell."]}, "run_times": {"this_property": ["r²SCAN+U single point with electric field gradients (24 atoms, 180 k-points, spin-polarised): 25 s on 16 vCPUs (AMD EPYC).", "r²SCAN+U single point (24 atoms, 180 k-points, spin-polarised): 33 s on 16 vCPUs (AMD EPYC).", "Together these used 15 vCPU-minutes."]}}